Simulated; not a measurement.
{"formula": "C7H14N2O4", "space_group": "P-1", "property": "spin–orbit splittings at the band edges", "method": {"name": "r²SCAN with spin–orbit coupling", "program": "dft", "known_error": "In our tests on 11 semiconductors with no atom heavier than tellurium, r²SCAN's split-off energies were typically 5% under the measured ones (in Carrier and Wei, arXiv:cond-mat/0403409), while its gaps are usually too narrow, and its spin splittings have had only one test against measurement (Sakano et al., arXiv:1205.3005)."}, "notes": ["The bands, and so the gap, were made self-consistent with spin–orbit coupling, with no atom moved.", "The crystal has an inversion, which with time reversal keeps every level twofold, so no band's spins are split.", "Coordinates of k are in the reciprocal axes of the conventional cell.", "The remaining notes are on the crystal's structure and ground state.", "In a crystal of molecules, the gap in r²SCAN+rVV10 was typically 35 to 45% narrower than by G₀W₀ in our tests."], "structure": {"cell": {"a": 7.296, "b": 8.163, "c": 8.73, "alpha": 114.78, "beta": 105.09, "gamma": 94.34}, "sites": [["C", "2i", 0.0194, 0.2191, 0.3693], ["C", "2i", 0.0244, 0.7358, 0.3763], ["C", "2i", 0.168, 0.3558, 0.5041], ["C", "2i", 0.2569, 0.5164, 0.8401], ["C", "2i", 0.2785, 0.9764, 0.6462], ["C", "2i", 0.3651, 0.9516, 0.1885], ["C", "2i", 0.445, 0.9065, 0.7283], ["H", "2i", 0.0123, 0.8444, 0.7731], ["H", "2i", -0.0129, 0.1834, 0.9736], ["H", "2i", 0.0869, 0.7498, 0.2817], ["H", "2i", 0.1889, 0.1438, 0.0283], ["H", "2i", 0.2081, 0.6462, 0.8744], ["H", "2i", 0.2419, 0.4636, 0.9327], ["H", "2i", 0.2506, 0.0957, 0.7493], ["H", "2i", 0.2914, 0.4354, 0.5019], ["H", "2i", 0.2686, 0.4353, 0.2022], ["H", "2i", 0.3122, 0.014, 0.5493], ["H", "2i", 0.3724, 0.6403, 0.2871], ["H", "2i", 0.4067, 0.5362, 0.8415], ["H", "2i", 0.4152, 0.8735, 0.8296], ["H", "2i", 0.4642, 0.78, 0.6253], ["O", "2i", 0.1249, 0.2353, 0.0017], ["O", "2i", 0.2347, 0.958, 0.0638], ["O", "2i", 0.3452, 0.8377, 0.2471], ["O", "2i", 0.3681, 0.5323, 0.3082], ["N", "2i", 0.0981, 0.8359, 0.5528], ["N", "2i", 0.1375, 0.3806, 0.6609]], "relaxed_in": "r²SCAN+rVV10", "starting_structure": "a measured one from the Crystallography Open Database"}, "values": {"r²SCAN_gap_without_the_coupling_eV": 4.78, "r²SCAN_gap_with_the_coupling_eV": 4.78, "valence_top_at": "zone-boundary point k = (0.5, 0, −0.5)", "conduction_bottom_at": "zone-boundary point k = (0.5, 0.5, −0.5)", "valence_spin_splitting_meV": 0, "valence_spin_splitting_coefficient_α_eV_Å": 0, "conduction_spin_splitting_meV": 0, "conduction_spin_splitting_coefficient_α_eV_Å": 0}, "ground_state": {"method": "r²SCAN+rVV10", "program": "dft", "energy_above_hull_meV_per_atom": 138, "magnetic_order": "none"}, "notes_on_the_results": {"notes": ["Without the coupling, neither edge is a threefold level that lies clear of the other bands, so no split-off energy is given.", "The remaining notes are on the crystal's structure and ground state.", "Its volume ends 6% smaller than in the measured structure from which it began. The calculation leaves out thermal and zero-point expansion."]}, "run_times": {"this_property": ["r²SCAN single point, 2 runs (54 atoms): 8 s (36 k-points) and 15 s (96 k-points) on 16 vCPUs (AMD EPYC).", "r²SCAN single point with band energies, 2 runs (54 atoms, 36 k-points): 21 s (bands at 118 k-points) and 36 s (bands at 45 k-points) on 16 vCPUs.", "r²SCAN+SOC single point with band energies (54 atoms, 36 k-points, with a search for the band edges over many further k-points): 25 s on 16 vCPUs (AMD EPYC).", "Together these used 28 vCPU-minutes."]}}